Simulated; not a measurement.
{"formula": "PbS3", "space_group": "P2_1/m", "property": "refractive index and optical absorption", "method": {"name": "r²SCAN with spin–orbit coupling, by independent particles, with the shift that would give HSE06's gap without the coupling, and without excitons, local fields or phonons", "program": "dft", "known_error": "In our tests it missed 15 measured gaps of compounds of Tl, Pb or Bi by 0.4 eV on average, mostly too low, and eight refractive indices were 4% too high."}, "notes": ["Each transition is smeared by 0.1 eV, which limits how well an onset is placed.", "Local fields would lower the index and the absorption most for light polarised perpendicular to its layers. In our tests on four layered semiconductors, that index less the one within the layers was 0.2 to 0.6 too high, so a large birefringence may be half the real one, and a small one many times too small or of the wrong sign.", "The remaining notes are on the crystal's structure and ground state.", "The ground state's two gaps alone don't show whether spin–orbit coupling has inverted the bands.", "Without spin–orbit coupling, the gap in r²SCAN+rVV10 of a compound of Pb, Bi or Po can be far wider than the real one, as it is in PbTe and Bi₂Te₃."], "values": {"refractive_index_at_long_wavelengths": 3.51, "electronic_permittivity": 12.4, "refractive_index_at_589_nm": 3.49, "refractive_index_at_589_nm_by_polarisation": {"along b": 3.54, "at 4° from c": 3.43, "nearly perpendicular to the bc plane": 3.65}, "birefringence_at_long_wavelengths": 0.692, "birefringence_at_589_nm": 0.224, "abbe_number": null, "onset_of_direct_absorption_at_1_per_μm_eV": 0.7, "onset_above_band_gap_eV": 0.11, "onset_of_direct_absorption_at_10_per_μm_eV": 1.46, "direct_absorption_at_589_nm_per_μm": 29, "efficiency_of_an_ideal_solar_cell_0.5_μm_thick_by_direct_absorption_percent": 17.8}, "structure": {"cell": {"a": 5.619, "b": 4.015, "c": 9.341, "beta": 105.21}, "sites": [["Pb", "2e", 0.1986, 0.25, 0.3607], ["S", "2e", 0.3483, 0.25, 0.861], ["S", "2e", 0.6947, 0.25, 0.9429], ["S", "2e", 0.7241, 0.25, 0.4414]], "relaxed_in": "r²SCAN+rVV10", "starting_structure": "a calculated one from the Alexandria database"}, "ground_state": {"method": "r²SCAN+rVV10", "program": "dft", "energy_above_hull_meV_per_atom": 84, "magnetic_order": "none"}, "notes_on_the_results": {"notes": ["Every transition is moved up by 0.24 eV, which without the coupling would make the least direct gap 0.69 eV, as in HSE06. The coupling widens r²SCAN's least direct gap by 0.01 eV, to 0.47 eV, which the shift makes 0.70 eV. It widens r²SCAN's band gap by 0.01 eV, and the same change turns the 0.59 eV in HSE06 into 0.60 eV.", "Some polarisation reaches 1 per μm at 0.70 eV, and at 1.50 eV all of them do, a spread of 0.80 eV. The first polarisation lies at 6° from c and the last nearly perpendicular to the bc plane, 89° apart.", "Up to 8 eV, the mean ε₂, smoothed, has a peak of 12 at 2.6 eV.", "Light of 589 nm lies above the direct gap, so the index there is the real part of a complex one, which we haven't tested and which can change fast with the wavelength. The mean index doesn't rise from 656 nm to 486, where it is 3.66 and 3.41, so it has no Abbe number.", "Sunlight (AM1.5G) offers 62.3 mA/cm² above the band gap of 0.60 eV, of which a film 500 nm thick on a mirror, with no reflection at its front, absorbs 59.1 by direct transitions. With only the radiative loss of a perfect absorber with that gap, a film's efficiency would be 17.8%.", "Without the coupling, by the same functional and shift, absorption would reach 1 per μm at 0.69 eV, which is 0.10 eV above its band gap of 0.59 eV; the spread between polarisations would be 0.83 eV; at 589 nm the absorption would be 29 per μm and the index 3.36; a film's efficiency would be 17.8%.", "The onsets share the error of HSE06's gap. In our tests on 27 semiconductors to which it gave under 1 eV, HSE06 missed the measured gap by 0.2 eV on average."]}, "run_times": {"this_property": ["r²SCAN single point, 2 runs (8 atoms): 5 s (48 k-points) and 7 s (180 k-points) on 4 vCPUs (AMD EPYC).", "r²SCAN single point with band energies (8 atoms, 120 k-points, bands at 200 k-points): 7 s on 16 vCPUs (AMD EPYC).", "r²SCAN single point with band energies, 2 runs (8 atoms, 120 k-points): 8 s (bands at 27 k-points) and 8 s (bands at 22 k-points) on 4 vCPUs (AMD EPYC).", "HSE06 single point with band energies (8 atoms, 80 k-points, bands at 8 k-points): 23 s on 16 vCPUs (AMD EPYC).", "r²SCAN+SOC single point with band energies (8 atoms, 80 k-points, with a search for the band edges over many further k-points): 8 s on 16 vCPUs (AMD EPYC).", "r²SCAN+SOC ground state and band symmetries (8 atoms, 144 k-points): 26 s on 16 vCPUs (AMD EPYC).", "r²SCAN+SOC single point with independent-particle optics (8 atoms, 288 k-points, 2,304-point k-mesh for the optics, 76 empty bands): 15 min on 16 vCPUs (AMD EPYC).", "r²SCAN single point with independent-particle optics (8 atoms, 288 k-points, 2,304-point k-mesh for the optics, 38 empty bands): 68 s on 16 vCPUs (AMD EPYC).", "r²SCAN single point with independent-particle optics (8 atoms, 150 k-points, 38 empty bands): 3.8 min on 4 vCPUs (AMD EPYC).", "Together these used 4.9 vCPU-hours."]}}